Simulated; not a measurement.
{"formula": "CsMn4O8", "space_group": "C2/m", "property": "electric field gradients and quadrupole couplings", "method": {"name": "r²SCAN+U (U = 1.7 eV on Mn)", "program": "dft", "known_error": "In our tests on 74 crystals, none a known magnet or with a U, 83 quadrupole couplings lay typically 10% from the measured ones, but small ones can be far off, and in four salts with nearly degenerate d orbitals Fe's Mössbauer splittings were mostly 1.6 to 3 times too large."}, "notes": ["The gradients are for atoms at rest. Vzz is the tensor's principal value of largest size. A coupling is the size of eQVzz/h, for the isotope's tabulated quadrupole moment Q (Stone, IAEA, INDC(NDS)-0833, 2021). A site's number counts its element's sites in the structure's order.", "The gradients are those of the magnetic state, whose order, uneven filling of the orbitals or slight distortion can give a site a gradient or an asymmetry that the structure's symmetry forbids. Where it makes a site's atoms differ, the largest is given. An NQR line leaves out the hyperfine field of that order, which would split it.", "The remaining notes are on the crystal's structure and ground state.", "In our tests on oxides, the gap in r²SCAN with a U missed measured ones by 0.5 eV on average, and was about as often too wide as too narrow.", "r²SCAN+U can choose the wrong magnetic order, or give one to a crystal that really has none."], "caution": "The crystal's structure or ground state is in some doubt; see the notes after the results.", "values": {"sites": {"Cs": {"Vzz_1e21_V_per_m2": -18.1, "asymmetry": 0.03, "isotope": "133Cs", "quadrupole_coupling_size_MHz": 1.5, "highest_NQR_line_MHz": 0.321}, "Mn1": {"Vzz_1e21_V_per_m2": 3.6, "asymmetry": 0.14, "Vzz_axis": "at 83° to its shortest bond (to O)", "isotope": "55Mn", "quadrupole_coupling_size_MHz": 28.7, "highest_NQR_line_MHz": 8.59}, "Mn2": {"Vzz_1e21_V_per_m2": -5.6, "asymmetry": 0.77, "Vzz_axis": "towards a neighbouring O", "isotope": "55Mn", "quadrupole_coupling_size_MHz": 44.7, "highest_NQR_line_MHz": 12.3}, "Mn3": {"Vzz_1e21_V_per_m2": -4.92, "asymmetry": 0.66, "Vzz_axis": "towards a neighbouring O", "isotope": "55Mn", "quadrupole_coupling_size_MHz": 39.3, "highest_NQR_line_MHz": 11.0}, "O1": {"Vzz_1e21_V_per_m2": -3.62, "asymmetry": 0.26, "isotope": "17O", "quadrupole_coupling_size_MHz": 2.24, "highest_NQR_line_MHz": 0.663}, "O2": {"Vzz_1e21_V_per_m2": -5.18, "asymmetry": 0.63, "isotope": "17O", "quadrupole_coupling_size_MHz": 3.21, "highest_NQR_line_MHz": 0.903}, "O3": {"Vzz_1e21_V_per_m2": -3.67, "asymmetry": 0.71, "isotope": "17O", "quadrupole_coupling_size_MHz": 2.27, "highest_NQR_line_MHz": 0.63}}}, "structure": {"cell": {"a": 10.14, "b": 5.711, "c": 7.946, "beta": 113.66}, "sites": [["Cs", "2a", 0, 0, 0], ["Mn", "2c", 0, 0, 0.5], ["Mn", "2d", 0, 0.5, 0.5], ["Mn", "4f", 0.25, 0.25, 0.5], ["O", "4i", 0.2074, 0, 0.6344], ["O", "4i", 0.2725, 0, 0.36], ["O", "8j", 0.0441, 0.2463, 0.3692]], "relaxed_in": "r²SCAN+U (U = 1.7 eV on Mn)", "starting_structure": "a calculated one, made by putting other elements into a structure from the Materials Project or the Crystallography Open Database and relaxing it with the learned potential PET-OMat"}, "ground_state": {"method": "r²SCAN+U", "program": "dft", "energy_above_hull_meV_per_atom": 15, "magnetic_order": "ferrimagnetic", "kind_of_order_is_decided_in_this_method": false}, "notes_on_the_results": {"notes": ["By Löwdin's projections, Mn1's d orbitals hold 4.99 electrons, and dxy + dx²−y² − (dxz + dyz)/2 − dz² is +0.04, with z along the axis of Vzz; Mn2's d orbitals hold 5.05 electrons, and dxy + dx²−y² − (dxz + dyz)/2 − dz² is −0.40, with z along the axis of Vzz; Mn3's d orbitals hold 4.98 electrons, and dxy + dx²−y² − (dxz + dyz)/2 − dz² is −0.06, with z along the axis of Vzz. These counts move charge from anions to cations, so they compare only between sites with like neighbours, and to about 0.03 electron. A positive imbalance makes Vzz more positive, but uneven p orbitals, which aren't counted, often outweigh it.", "The remaining notes are on the crystal's structure and ground state.", "The magnetic order is undecided, since the lowest states are too close to rank with confidence.", "The electrons with a U may settle in several states, and this is the lowest that a search found in this cell."]}, "run_times": {"this_property": ["r²SCAN+U single point with electric field gradients (13 atoms, 240 k-points, spin-polarised): 24 s on 16 vCPUs (Intel Xeon).", "r²SCAN+U single point (13 atoms, 240 k-points, spin-polarised): 69 s on 16 vCPUs (Intel Xeon).", "Together these used 25 vCPU-minutes."]}}